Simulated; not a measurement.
{"material": "amorphous Ge₀.₉Si₀.₁O₂ on 4H-SiC", "family": "amorphous insulators on GaN and silicon carbide", "design": {"channel": "4H-SiC", "host": "Ge", "guest": "Si", "share": 0.1, "nitrogen": 0}, "what": "one cell of amorphous Ge₀.₉Si₀.₁O₂", "formula": "Ge34O76Si4", "method": "Quenched from the melt with the learned potential PET-MAD, which also gave the vibrations, and relaxed with its cell in r²SCAN (our DFT code). The gap with vibrations is from one snapshot, so its difference from the gap at rest is noisy. A gap is at Γ. It passes over one filled level for every 20 anions, and up to as many empty ones that are spread over fewer than ten atoms. The optical permittivity is from r²SCAN in VASP.", "check_against_measurements": {"summary": "Barriers for holes were compared with 18 photoemission values from three groups, mostly of simple oxides on GaN. A change of insulator within one group's values was 0.63 eV off, against 1.03 eV for predicting no change, but among the metal oxides alone it was hardly better than predicting no change. Barriers for electrons failed the same check (1.6 eV off, no better than no change), and oxynitrides, the interface's own dipole and the other properties are unchecked.", "properties": {"barrier for holes": {"bar": "missed, with an error in a change of 0.63 eV, where 0.5 was allowed and predicting no change gives 1.03", "least_change_taken_as_resolved": "0.65 eV"}}, "failed": {"barrier for electrons": "an error in a change of 1.63 eV, against a bar of 0.50 and 1.60 for predicting no change"}}, "known_limit": "Against 12 measured cases on GaN and SiC, ten of this method's conduction edges were within about 0.8 eV, as often high as low. MgO's was about 3 eV too low, and that of an oxide of Al and Ti 1.5 eV too high. So a change in the barrier for electrons between insulators was no better than predicting none.", "caveats": ["By our own rule, a cell is partly crystallised if its cations' strongest Bragg peak is over half a perfect crystal's. Glassy ones have 0.15 to 0.4 of it, and some lie between.", "The hybrid's gaps of these glasses can miss those of real films by about 2 eV either way. Silica's is 9.9 eV against a measured 8.9 (Afanas'ev and Stesmans, 2000), and MgO's barriers on GaN are 2.3 eV for holes and 0.1 for electrons, against a measured 1.2 and 2.8 (Supardan and colleagues, 2019)."], "quench_ps": 15.0, "partly_crystallised": false, "density_g_cm3": 3.592, "optical_permittivity_zz": 2.581, "gap_ev": {"r2scan": 4.085, "hse06": 5.319, "dielectric_dependent_pbe0": 7.564, "dielectric_dependent_pbe0_with_vibrations": 7.235}, "cations": {"Ge": {"anions_around": 4.029, "median_bond_angstrom": 1.745}, "Si": {"anions_around": 4.0, "median_bond_angstrom": 1.632}}, "largest_force_left_ev_angstrom": 0.055, "structure_from_learned_potential": {"lattice_angstrom": [[12.156, 0.0, 0.0], [0.0, 12.156, 0.0], [0.0, 0.0, 12.156]], "sites_fractional": [["Ge", 0.9173, 0.3969, 0.7084], ["O", 0.728, 0.8448, 0.9158], ["O", 0.0663, 0.8235, 0.4154], ["O", 0.368, 0.2748, 0.3734], ["O", 0.3699, 0.4966, 0.3445], ["O", 0.1749, 0.8624, 0.8327], ["Ge", 0.0159, 0.1759, 0.8148], ["Ge", 0.6927, 0.1088, 0.4635], ["O", 0.3984, 0.8082, 0.3798], ["Si", 0.71, 0.8762, 0.3703], ["O", 0.0419, 0.4188, 0.7914], ["O", 0.0004, 0.0332, 0.3227], ["Si", 0.6625, 0.9602, 0.9241], ["O", 0.3904, 0.863, 0.7834], ["O", 0.9964, 0.249, 0.415], ["O", 0.4163, 0.1804, 0.1443], ["O", 0.606, 0.6529, 0.9291], ["Si", 0.1113, 0.7519, 0.1583], ["O", 0.5481, 0.26, 0.9826], ["O", 0.4385, 0.4792, 0.9363], ["Ge", 0.7125, 0.725, 0.9923], ["Ge", 0.9542, 0.5845, 0.5868], ["O", 0.1897, 0.1109, 0.4218], ["O", 0.8717, 0.6579, 0.4957], ["Ge", 0.664, 0.3003, 0.9093], ["Ge", 0.3232, 0.5514, 0.9818], ["O", 0.981, 0.4347, 0.563], ["O", 0.0487, 0.6359, 0.1361], ["O", 0.6733, 0.7528, 0.4101], ["O", 0.5744, 0.1727, 0.4147], ["O", 0.6313, 0.9188, 0.2701], ["O", 0.2717, 0.3669, 0.1754], ["O", 0.3626, 0.4007, 0.5719], ["O", 0.3899, 0.0545, 0.3532], ["Ge", 0.5725, 0.8672, 0.1485], ["Ge", 0.4345, 0.1621, 0.4356], ["O", 0.5917, 0.9771, 0.8085], ["O", 0.1768, 0.4064, 0.436], ["O", 0.432, 0.8349, 0.1598], ["Ge", 0.5331, 0.2612, 0.1257], ["Ge", 0.3806, 0.4564, 0.2057], ["O", 0.5688, 0.3235, 0.632], ["Ge", 0.0467, 0.1155, 0.4303], ["O", 0.832, 0.5561, 0.1786], ["O", 0.6579, 0.5884, 0.5724], ["O", 0.2017, 0.1494, 0.1941], ["Ge", 0.5184, 0.887, 0.7221], ["Ge", 0.2556, 0.0682, 0.3003], ["O", 0.2488, 0.8057, 0.5607], ["O", 0.0852, 0.6397, 0.57], ["Ge", 0.0383, 0.3829, 0.4355], ["Ge", 0.9782, 0.8915, 0.3247], ["Ge", 0.3872, 0.8044, 0.5218], ["Ge", 0.4289, 0.2932, 0.644], ["O", 0.7782, 0.3738, 0.6599], ["Ge", 0.5556, 0.5326, 0.873], ["O", 0.4049, 0.1664, 0.5765], ["O", 0.0057, 0.0655, 0.5567], ["Ge", 0.2863, 0.2362, 0.1183], ["Ge", 0.2793, 0.201, 0.8487], ["Ge", 0.0668, 0.9892, 0.6626], ["O", 0.6577, 0.753, 0.123], ["Ge", 0.326, 0.8243, 0.2575], ["O", 0.5983, 0.7683, 0.7109], ["O", 0.8387, 0.8676, 0.3389], ["O", 0.8526, 0.1242, 0.1431], ["O", 0.2351, 0.9362, 0.2522], ["O", 0.9287, 0.2518, 0.7305], ["O", 0.1539, 0.8016, 0.0428], ["O", 0.211, 0.0067, 0.6685], ["O", 0.0023, 0.0364, 0.7798], ["O", 0.7353, 0.5148, 0.3768], ["O", 0.8094, 0.3372, 0.2389], ["O", 0.6917, 0.9649, 0.4708], ["O", 0.6372, 0.1891, 0.1896], ["O", 0.7531, 0.0577, 0.936], ["Ge", 0.3194, 0.3959, 0.4353], ["O", 0.2202, 0.7275, 0.2349], ["O", 0.6757, 0.2248, 0.7891], ["Si", 0.6899, 0.2739, 0.6653], ["O", 0.0336, 0.8512, 0.6414], ["O", 0.9722, 0.4697, 0.343], ["O", 0.3785, 0.2792, 0.7776], ["O", 0.8471, 0.6776, 0.9946], ["O", 0.7799, 0.281, 0.9907], ["O", 0.9746, 0.1683, 0.9528], ["O", 0.4684, 0.9102, 0.584], ["O", 0.5089, 0.5514, 0.7392], ["O", 0.0173, 0.8368, 0.2002], ["O", 0.7918, 0.1406, 0.3642], ["O", 0.2584, 0.2514, 0.9803], ["O", 0.8933, 0.5481, 0.7099], ["Ge", 0.8407, 0.1509, 0.0023], ["Ge", 0.9255, 0.59, 0.0768], ["O", 0.7236, 0.1685, 0.589], ["O", 0.9702, 0.4828, 0.9933], ["O", 0.6642, 0.4402, 0.88], ["O", 0.4372, 0.6761, 0.5619], ["Ge", 0.0749, 0.5091, 0.8968], ["O", 0.3549, 0.5703, 0.1222], ["Ge", 0.8376, 0.4662, 0.2886], ["Ge", 0.1804, 0.7459, 0.9143], ["Ge", 0.2773, 0.9508, 0.7847], ["Ge", 0.7332, 0.6321, 0.4603], ["O", 0.3093, 0.6801, 0.919], ["O", 0.0805, 0.6522, 0.8679], ["O", 0.5834, 0.9566, 0.0342], ["O", 0.1516, 0.2137, 0.7849], ["Ge", 0.5509, 0.649, 0.6445], ["O", 0.2046, 0.4754, 0.9518], ["O", 0.3196, 0.0633, 0.8637], ["Ge", 0.7724, 0.2002, 0.2355], ["Ge", 0.1097, 0.7792, 0.5435], ["O", 0.5094, 0.3947, 0.1775]]}, "structure_after_r2scan": {"lattice_angstrom": [[11.753, -0.102, -0.334], [-0.102, 12.402, -0.121], [-0.334, -0.121, 12.055]], "sites_fractional": [["Ge", 0.9291, 0.3946, 0.7057], ["O", 0.7345, 0.8537, 0.9359], ["O", 0.0691, 0.8129, 0.4046], ["O", 0.3697, 0.269, 0.3727], ["O", 0.3878, 0.4852, 0.3574], ["O", 0.1831, 0.8695, 0.8531], ["Ge", 0.0144, 0.1707, 0.8132], ["Ge", 0.7009, 0.1065, 0.4693], ["O", 0.3893, 0.8076, 0.3732], ["Si", 0.7059, 0.8804, 0.3776], ["O", 0.0635, 0.4118, 0.7872], ["O", 0.001, 0.0247, 0.3172], ["Si", 0.6685, 0.9672, 0.9348], ["O", 0.3979, 0.86, 0.7823], ["O", 0.9889, 0.2471, 0.4104], ["O", 0.4204, 0.178, 0.142], ["O", 0.5959, 0.6648, 0.9243], ["Si", 0.0855, 0.7383, 0.1493], ["O", 0.5487, 0.2702, 0.9832], ["O", 0.431, 0.4921, 0.9294], ["Ge", 0.7022, 0.735, 0.0027], ["Ge", 0.9613, 0.5808, 0.5872], ["O", 0.1864, 0.1195, 0.4174], ["O", 0.8727, 0.6554, 0.4984], ["Ge", 0.6671, 0.3127, 0.9143], ["Ge", 0.3314, 0.5644, 0.0014], ["O", 0.9876, 0.4328, 0.5604], ["O", 0.022, 0.6218, 0.1638], ["O", 0.6637, 0.7629, 0.4199], ["O", 0.5807, 0.1675, 0.4099], ["O", 0.6226, 0.9272, 0.2778], ["O", 0.282, 0.3666, 0.1745], ["O", 0.3475, 0.384, 0.5782], ["O", 0.3849, 0.0519, 0.3481], ["Ge", 0.5617, 0.8802, 0.1495], ["Ge", 0.4373, 0.1577, 0.4334], ["O", 0.6038, 0.9767, 0.8098], ["O", 0.1745, 0.4067, 0.413], ["O", 0.4148, 0.8577, 0.153], ["Ge", 0.5421, 0.2565, 0.1268], ["Ge", 0.3998, 0.4494, 0.2167], ["O", 0.5686, 0.3212, 0.6276], ["Ge", 0.0389, 0.1152, 0.4264], ["O", 0.8239, 0.4857, 0.1412], ["O", 0.6555, 0.586, 0.5587], ["O", 0.197, 0.1506, 0.1854], ["Ge", 0.5285, 0.8828, 0.7218], ["Ge", 0.2439, 0.0693, 0.2954], ["O", 0.2509, 0.8126, 0.564], ["O", 0.0929, 0.6408, 0.567], ["Ge", 0.0332, 0.3805, 0.4292], ["Ge", 0.976, 0.8857, 0.318], ["Ge", 0.3877, 0.805, 0.5166], ["Ge", 0.4278, 0.2832, 0.6452], ["O", 0.7817, 0.3778, 0.6588], ["Ge", 0.5532, 0.5397, 0.8703], ["O", 0.4094, 0.1573, 0.5747], ["O", 0.002, 0.0668, 0.5528], ["Ge", 0.2874, 0.2366, 0.1176], ["Ge", 0.2862, 0.1945, 0.8498], ["Ge", 0.0608, 0.9876, 0.6603], ["O", 0.6394, 0.7627, 0.1282], ["Ge", 0.3125, 0.8331, 0.2497], ["O", 0.608, 0.7655, 0.709], ["O", 0.8342, 0.862, 0.3415], ["O", 0.8825, 0.1632, 0.1582], ["O", 0.2139, 0.9376, 0.2516], ["O", 0.9283, 0.2521, 0.7301], ["O", 0.0928, 0.7592, 0.0185], ["O", 0.2104, 0.0011, 0.6748], ["O", 0.991, 0.0338, 0.7743], ["O", 0.7265, 0.5539, 0.337], ["O", 0.7691, 0.3336, 0.3024], ["O", 0.6994, 0.9667, 0.4817], ["O", 0.6513, 0.1752, 0.1753], ["O", 0.7594, 0.0663, 0.9558], ["Ge", 0.32, 0.3871, 0.4349], ["O", 0.2133, 0.731, 0.2092], ["O", 0.6799, 0.2361, 0.794], ["Si", 0.6943, 0.2765, 0.6677], ["O", 0.0267, 0.8517, 0.6307], ["O", 0.96, 0.469, 0.3425], ["O", 0.3865, 0.2706, 0.7804], ["O", 0.8334, 0.6775, 0.0192], ["O", 0.7902, 0.2928, 0.9973], ["O", 0.984, 0.1713, 0.9539], ["O", 0.4763, 0.9081, 0.5824], ["O", 0.5142, 0.5505, 0.7299], ["O", 0.0015, 0.8323, 0.1894], ["O", 0.8005, 0.1236, 0.3678], ["O", 0.258, 0.2532, 0.9769], ["O", 0.9102, 0.5446, 0.7124], ["Ge", 0.8523, 0.1665, 0.0137], ["Ge", 0.9126, 0.572, 0.0718], ["O", 0.7298, 0.1702, 0.5964], ["O", 0.9628, 0.5033, 0.9591], ["O", 0.6648, 0.4505, 0.8896], ["O", 0.4347, 0.6776, 0.5543], ["Ge", 0.0847, 0.5172, 0.8833], ["O", 0.3847, 0.567, 0.1404], ["Ge", 0.8205, 0.4626, 0.282], ["Ge", 0.1821, 0.7428, 0.9106], ["Ge", 0.2851, 0.9485, 0.7915], ["Ge", 0.7287, 0.6411, 0.452], ["O", 0.3173, 0.6979, 0.9572], ["O", 0.1145, 0.6432, 0.8233], ["O", 0.58, 0.9648, 0.0359], ["O", 0.1541, 0.1983, 0.7776], ["Ge", 0.5548, 0.6478, 0.6381], ["O", 0.2002, 0.4969, 0.9798], ["O", 0.3337, 0.0624, 0.8697], ["Ge", 0.7798, 0.2025, 0.2502], ["Ge", 0.1083, 0.7783, 0.5397], ["O", 0.5287, 0.3843, 0.1912]]}, "run_times": ["r²SCAN and HSE06 on the channel's crystal in our DFT code (8 atoms): 8 s on 16 vCPUs (Intel Xeon).", "melt, quench and vibrations of the glass with PET-MAD, 6 runs (114 atoms): 1,705 to 5,040 s each on 4 vCPUs (AMD EPYC, Intel Xeon).", "r²SCAN relaxation of the glass in our DFT code, 6 runs (114 atoms): 172 to 354 s each on 16 vCPUs (AMD EPYC, Intel Xeon).", "levels of the glass in our DFT code, once with HSE06 and twice with dielectric-dependent PBE0, 6 runs (114 atoms): 438 to 730 s each on 16 vCPUs (AMD EPYC, Intel Xeon).", "melt and quench of the insulator on the channel with PET-MAD, 10 runs (288 atoms): 1,258 to 2,135 s each on 16 vCPUs (AMD EPYC).", "r²SCAN relaxation of the stack in our DFT code, 10 runs (384 atoms): 231 to 1,020 s each on 16 vCPUs (Intel Xeon)."]}